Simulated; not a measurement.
{"formula": "Zn4OF6", "space_group": "P4_2/nmc", "property": "band gap under pressure", "method": {"name": "r²SCAN, from cells of slightly less and more volume with the shape and atoms relaxed, at 0 K", "program": "dft", "known_error": "In our tests of r²SCAN on nine mostly stiff crystals without moments, the gap's dE/d ln V was on average 1.0 eV from the measured one and its dE/dP 7 meV per GPa, though a soft crystal's error per GPa can be many times that."}, "notes": ["The remaining notes are on the crystal's structure and ground state.", "The gap of a halide in r²SCAN is typically 25 to 35% too narrow, by our tests."], "caution": "Some of these results are doubtful; see the notes after them.", "values": {"gap_slope_with_pressure_meV_per_GPa": 40.8, "gap_slope_with_log_volume_eV": -4.18, "least_direct_gap_slope_with_log_volume_eV": -1.95, "hydrostatic_bulk_modulus_GPa": 103}, "structure": {"origin_choice": 2, "cell": {"a": 6.864, "c": 5.067}, "sites": [["Zn", "8g", 0.25, 0.5067, 0.0523], ["O", "2a", 0.75, 0.25, 0.75], ["F", "4d", 0.25, 0.25, 0.3989], ["F", "8f", 0.5427, 0.4573, 0.25]], "relaxed_in": "r²SCAN", "starting_structure": "a guess, made by putting other elements into another crystal's structure, and relaxing or resizing it with learned potentials"}, "ground_state": {"method": "r²SCAN", "program": "dft", "energy_above_hull_meV_per_atom": 41, "band_gap_eV": 3.56, "magnetic_order": "none"}, "notes_on_the_results": {"notes": ["With 2% less and more volume (steps of 0.02 in ln V), and the shape and atoms relaxed, the pressure changes by +2.15 and −1.95 GPa, which is a bulk modulus of 103 GPa. Each 1% of volume changes a by 0.26% and c by 0.48%.", "The r²SCAN gap changes by +84 meV when squeezed and by −83 meV when stretched, so dE/d ln V is −4.18 eV and dE/dP is 40.8 meV per GPa.", "The least direct gap changes by +41 meV when squeezed and by −36 meV when stretched, so its dE/d ln V is −1.95 eV and its dE/dP is 19.0 meV per GPa.", "Its elastic constants didn't settle whether the structure is mechanically stable, and these results are for it with its symmetry kept.", "The remaining notes are on the crystal's structure and ground state.", "Learned potentials relaxed some other structures of this formula and put them higher, and DFT didn't calculate them, so one may still be lower."]}, "run_times": {"this_property": ["r²SCAN relaxation in a fixed cell, 5 runs (22 atoms, 160 k-points): from 8 s (4 steps) to 20 s (6 steps) on 16 vCPUs (AMD EPYC), summing to 68 s.", "r²SCAN single point with band energies, 3 runs (22 atoms, 48 k-points, bands at 31 k-points): 11 to 15 s each on 4 vCPUs (AMD EPYC), summing to 41 s.", "Together these used 21 vCPU-minutes."]}}